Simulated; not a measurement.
{"material": "amorphous Zn₆₆In₂₉Si₅ oxide", "family": "amorphous oxide semiconductors", "design": {"base": "Zn", "second": "Si", "second_percent": 5, "third": "In", "third_percent": 29, "fourth": null, "fourth_percent": 0}, "nominal_atomic_percent": {"In": 13.21, "O": 54.44, "Si": 2.28, "Zn": 30.07}, "method": "The learned potential PET-MAD-S 1.6 cooled 6 melts of about 101 atoms (starting temperature 2700 to 3200 K) at 60 to 210 K/ps, with its pressure corrected to DFT's, to 45% of their starting temperature, and then to 300 K in a few ps. r²SCAN+rVV10 then relaxed each glass's atoms and volume at 0 K. Springs kept the hot anions from pairing. So fast a quench leaves more disorder than a real glass has, and the composition may really crystallise or unmix. VASP then calculated the cells in r²SCAN+rVV10 at one k-point, without spin. A cell counts as relaxed if no force is over 0.15 eV/Å. A learned potential proposes how the ions follow a strain or a field, and directions in which it slides are pinned. That can leave one cell's modulus a fifth too high. The moduli are Voigt's averages, an upper bound. Neighbours are counted within 1.32 times the cation's usual distance to its three nearest anions, and their means are over the cations. The mean bond length averages each kind of bond's median. The formation energy is from the elements' crystals and molecules, whose runs had their own cutoff and k-meshes, with no correction. The electrons' responses are plain r²SCAN's. ε∞ is from our DFT code, by perturbation theory on a 3×3×3 mesh, with the cells as VASP had relaxed them. The ions' part of κ is VASP's, with Born charges from a finite field at one k-point. The spectrum is VASP's, of independent electrons on a 3×3×3 mesh, with the empty bands raised by HSE06's shift. Tauc's line is fitted where α is 30,000 to 200,000 per cm, and no gap is given where it ends well below the cells' lowest transitions. The index is at 633 nm, from our DFT code's ε∞, with that spectrum's dispersion.", "check_against_measurements": {"summary": "Against measurements on dense films and bulk glasses of oxides and oxynitrides, this method's mean error, and its root-mean-square error in a change, were: density 1% low and 5% (45 cases); Young's modulus 18% low and 21% (29 cases); index 1% high and 3% (34 cases); dielectric constant κ 3% low and 37% (76 cases); Tauc gap 13% low and 23% (31 cases, and 1 with no value). Over amorphous materials of all sorts, they were 1% high and 2% for 50 bond lengths, and 1% high and 13% for 53 coordination numbers. No formation energy or thermal conductivity was compared. Those cases had ε∞ from VASP's finite field at one k-point, so the index and κ with our DFT code's ε∞ haven't been compared with measurements.", "properties": {"density": {"bar": "met", "least_change_taken_as_resolved": "12%"}, "Young's modulus": {"bar": "missed, with an error in a change of 21% (23% among films), against a bar of 11% and 64% for predicting no change", "least_change_taken_as_resolved": "26%"}, "refractive index": {"bar": "missed, with an error in a change of 4.1% among films, against a bar of 3.5% and 19% for predicting no change", "least_change_taken_as_resolved": "7%"}, "dielectric constant κ": {"bar": "missed, with an error in a change of 37% (45% among films), against a bar of 15% and 90% for predicting no change", "least_change_taken_as_resolved": "57%"}, "mean bond length": {"bar": "missed, with an error in a change of 2.7% among films, against a bar of 2% and 22% for predicting no change", "least_change_taken_as_resolved": "4%"}, "mean coordination number": {"bar": "missed, with an error in a change of 13% (15% among films), against a bar of 10% and 69% for predicting no change", "least_change_taken_as_resolved": "17%"}}}, "density_g_per_cm3": {"mean": 5.86, "standard_error": 0.05, "cells": 6}, "youngs_modulus_gpa": {"mean": 94.769, "standard_error": 3.312, "cells": 6}, "refractive_index": {"mean": 2.147, "standard_error": 0.02, "cells": 4}, "static_dielectric_constant": {"mean": 13.735, "standard_error": 0.334, "cells": 4}, "mean_coordination": {"mean": 4.538, "standard_error": 0.042, "cells": 6}, "mean_bond_length_angstrom": {"mean": 2.03, "standard_error": 0.006, "cells": 6}, "formation_energy_ev_per_atom": {"mean": -1.699, "standard_error": 0.013, "cells": 6}, "reuss_lower_bound_on_youngs_modulus_gpa": 89.626, "neighbours": {"In": {"O": {"number": 5.4, "median_distance_angstrom": 2.155}}, "O": {"In": {"number": 1.305, "median_distance_angstrom": 2.155}, "Si": {"number": 0.169, "median_distance_angstrom": 1.638}, "Zn": {"number": 2.323, "median_distance_angstrom": 1.988}}, "Si": {"O": {"number": 4.0, "median_distance_angstrom": 1.638}}, "Zn": {"O": {"number": 4.202, "median_distance_angstrom": 1.988}}}, "notes_on_the_results": {"remarks": ["1 of the 6 melts showed Bragg peaks at first, and ended amorphous only when cooled again, faster.", "HSE06's highest filled and lowest empty levels at Γ, which may be a defect's, lie 2.12, 2.42, 2.38, 2.34 eV apart in the cells. It puts the six levels on each side of the gap 1.22 eV further apart, on average, than r²SCAN does.", "No Tauc gap is given, since the fitted line ends below the cells' lowest transitions.", "The cells' own indices are 2.202, 2.110, 2.150, 2.125, and those cells' mean density is 5.891 g/cm³."]}, "run_times": ["melt and quench on the learned potential PET-MAD-S 1.6, 6 runs (97 to 103 atoms): 3,738 to 7,495 s each on 4 vCPUs (Intel Xeon).", "r²SCAN response to a field in our DFT code, 4 runs (97 to 103 atoms): 25 to 31 s each on one H100."]}